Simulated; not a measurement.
{"formula": "CaNiH3", "space_group": "Pm-3m", "property": "optical response and colour of a metal", "method": {"name": "r²SCAN", "program": "dft", "known_error": "In our tests on 21 metals, its reflectance near 633 nm missed the measured one by 4 percentage points in the median, but by 19 to 28 in copper, TiN and AuAl₂, and in an earlier test by 38 in VN."}, "notes": ["The spectrum is that of independent particles, without local fields or spin–orbit coupling. The free electrons' damping isn't calculated, but taken as 0.1 eV. The transitions between bands are smeared by 0.1 eV, and their lifetimes, which would smooth peaks and dips, are left out.", "A reflectance is a flat surface's at normal incidence, and the colour is that of its mirror reflection in daylight. They and ε are means over polarisations. The film is free-standing and has that mean ε, and the sunlight is AM1.5G. The sphere is far smaller than the wavelength, and a value for a range is a mean over photon energy. The dip is the lowest clear local minimum from 390 to 750 nm, and its place is only rough.", "The lowest plasmon is taken as the first energy at which ε₁ rises through zero with an ε₂ under 2, or under 5 if that zero is sharp. The strongest peak of energy loss can lie far higher."], "structure": {"cell": {"a": 3.499}, "sites": [["Ca", "1a", 0, 0, 0], ["Ni", "1b", 0.5, 0.5, 0.5], ["H", "3c", 0, 0.5, 0.5]], "relaxed_in": "r²SCAN", "starting_structure": "a measured one, of the deuterated compound, from the Crystallography Open Database"}, "values": {"unscreened_plasma_energy_of_free_electrons_eV": 5.34, "lowest_plasmon_eV": 1.98, "interband_onset_eV": null, "width_of_clear_window_above_plasmon_eV": 0.1, "reflectance_percent": {"450 nm": 22, "550 nm": 14, "633 nm": 29, "650 nm": 63}, "permittivity_at_633_nm": {"ε1": -0.25, "ε2": 0.63}, "dip_in_reflectance": {"wavelength_nm": 610, "reflectance_percent": 5}, "interband_ε2": {"0.5 eV": 30, "0.75 eV": 6.2, "1 eV": 1.7, "1.25 eV": 0.59, "1.5 eV": 0.21, "2 eV": 0.45, "3 eV": 4.9, "5 eV": 3.6}, "plasmonic_quality_−ε1/ε2_at_633_nm": 0.4, "colour_CIELAB": {"L*": 45, "a*": 12, "b*": -15, "C*": 19}, "sunlight_absorbed_by_an_opaque_piece_percent": 38, "daylight_through_a_10_nm_film_percent": 77, "absorption_of_a_small_sphere_in_water_um2_per_um3": {"400 to 700 nm": 24, "700 to 1350 nm": 30}, "mean_interband_ε2_from_800_to_2500_nm": 5.4}, "ground_state": {"method": "r²SCAN", "program": "dft", "energy_above_hull_meV_per_atom": 0, "magnetic_order": "none"}, "notes_on_the_results": {"notes": ["With the transitions between bands, the lowest plasmon lies at 1.98 eV, where the mean ε₁ rises through zero and ε₂, with the free electrons' part, is 0.70.", "Up to 8 eV, the mean ε₂ of the transitions between bands has local peaks of 30 at 0.5 eV, 4.9 at 3.1 eV and 5.2 at 4.6 eV. It is already over 1 at 0.3 eV, the lowest energy that is looked at, so no onset is given. But it falls under 1 higher up. Counting only energies below 5 eV, it stays there longest from 1.13 eV, and that stretch ends at 2.08 eV. It stays under 1 from the plasmon up to 2.08 eV, which is a clear window of 0.10 eV.", "Between 0.5 and 5 eV, a small sphere of it in water absorbs with its most prominent peak at 1.75 eV, where its cross-section for each volume is 307 μm² per μm³ and ε is −3.5 + 0.60i. The sphere's plasmon needs ε₁ near −3.5 and a small ε₂."]}, "run_times": {"this_property": ["r²SCAN single point with independent-particle optics (5 atoms, 1,372 k-points, 26 empty bands): 23 s on 4 vCPUs (Intel Xeon)."]}}